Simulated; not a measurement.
{"fragment": "Ru(cyclo[CCHCHCHCHCH])(tmm)", "formula": "RuC10H11", "abbreviations": {"tmm": "trimethylenemethane, C4H6"}, "face": "Ru(0001)", "about": "Part of a network of reactions for the thermal atomic layer deposition of Ru on itself. The slab was cut from the crystal at rev-vdW-DF2's lattice (a = 2.711, c = 4.276 Å), and is 6.4 Å thick, with its lowest 50% of atoms held. In rev-vdW-DF2's tests of this slab with Cl, CO and an adatom, a finer k-mesh than the energies' moved an energy of adsorption by up to 0.01 eV (0.5%), a wider cell (where the site was the same) by 0.01 eV (0.6%), and more held layers by 0.07 eV (3.3%), where the percentages are of those energies' mean size.", "method": "Plane-wave PAW DFT. rev-vdW-DF2 made the structures and vibrations, from starts that learned potentials proposed, and r²SCAN+rVV10, optB88-vdW and RPBE are single points on those structures. optB88-vdW is close kin to rev-vdW-DF2, so their agreement shows little, and RPBE has no dispersion, so it binds large fragments too weakly. A star marks what is adsorbed. Each fragment is alone in its cell on a clean face, where a film that grows is crowded and rough. Energies are electronic, with no zero-point energy unless they say so. The slab is Ru100, with its lowest 50 atoms held, in a cell of 1.59 nm² by 22.5 Å, with a dipole correction. Its k-mesh is 2×2 shifted for structures and 3×3 shifted for energies, which are extrapolated from a Gaussian smearing of 0.2 eV. Each energy had a search for lower electronic states. rev-vdW-DF2's also tested for a magnet, and the other methods have spin only where it found one. Free molecules and solids were relaxed in rev-vdW-DF2 too, in cells and meshes of their own, and each method has one cutoff for them and the slab. Atoms count as bonded within 1.22 times the sum of their covalent radii plus 0.1 Å, and hollows of different stacking aren't told apart. Wavenumbers are with the slab held still, so by the reduced mass the stretch of a bond to one of its atoms is too low, by up to about half where that atom is much the lighter.", "search": "The learned potential PET-MAD relaxed 112 starts, which were made by docking it at random sites. It then tried 96 changes to the lowest. Another learned potential relaxed 144 more starts. DFT relaxed 4 of the proposed structures.", "known_errors": ["Against 9 binding energies of H, O and small molecules on Ru, Rh and Ir, derived from measurements, the mean absolute error was 0.33 eV (29% of the mean size) in rev-vdW-DF2, 0.49 (43%) in r²SCAN+rVV10, 0.33 (29%) in optB88-vdW and 0.29 (25%) in RPBE. In rev-vdW-DF2, all of them were too strong. RPBE's error is mostly that of NH₃ and two alkanes, which it binds too weakly or not at all. In rev-vdW-DF2, 7 differences between them of over 0.2 eV (0.61 on average) were 25% off, and 100% had the right sign. So rev-vdW-DF2 missed our pass mark (0.2 eV and 25%, with differences under 50% off and 85% right in sign). Trends between faces are barely tested. No measured case had a halogen, a precursor or a large ligand, or was on Mo or a compound.", "In all 26 whole reactions that were checked against tabulated enthalpies (of metal halides, carbonyls and RuO₄), all four methods put the way from the gaseous precursor to the film too far uphill, by a mean 1.6 to 1.9 eV a molecule (47% to 57% of the mean size). Their spread doesn't show this error, and how it's shared among the steps is unknown.", "A random 75 early fragments were searched again, about three times as hard and from another seed. In rev-vdW-DF2 that found a state over 0.1 eV lower (3% of a mean formation energy) in 6 of them, by at most 0.8 eV. The larger ones among them had had about 50 to 65 starts on PET-MAD, where later ones have 112."], "first_starts_that_became_something_else_on_PET-MAD": {"Ru(cyclo[C(CH2C(CH2)2)CHCHCHCHCH])*": 5, "Ru(cyclo[CCCHCHCHCH])(tmm)* + H*": 1, "Ru(cyclo[CCHCCHCHCH])(tmm)* + H*": 1}, "formation_energy_eV": {"reaction": "Ru(solid) + 10 CH4(g) → Ru(cyclo[CCHCHCHCHCH])(tmm)* + 14.5 H2(g)", "rev-vdW-DF2": 7.95, "r²SCAN+rVV10": 8.7, "optB88-vdW": 8.25, "RPBE": 12.1, "range": "4.15 eV, 45% of their mean size (0.75 eV without RPBE)", "signs": "agree"}, "in_rev-vdW-DF2": {"bonded": "Ru to 4 Ru; C to 1 Ru (×6); C to 2 Ru; H to 1 Ru (×2); C to 3 Ru", "bonds_to_the_slab_Å": {"Ru1–Ru(s)": [2.39, 2.39, 2.91, 3.06], "C5–Ru(s)": [2.17], "C6–Ru(s)": [2.27, 2.33], "H7–Ru(s)": [2.0], "C9–Ru(s)": [2.27, 2.33, 2.52], "H11–Ru(s)": [2.0], "C12–Ru(s)": [2.11], "C13–Ru(s)": [2.47], "C15–Ru(s)": [2.18], "C19–Ru(s)": [2.18], "C21–Ru(s)": [2.47]}, "own_bonds_Å": {"Ru1–C2": 2.09, "C2–C5": 1.47, "C5–C6": 1.47, "C6–H7": 1.15, "C5–C9": 1.47, "C9–H11": 1.15, "Ru1–C12": 2.05, "C12–C13": 1.46, "C13–C15": 1.45, "C15–C17": 1.43, "C17–C19": 1.44, "C12–C21": 1.46, "C19–C21": 1.45}, "bader_charge_e": -0.92, "bader_charges_e": {"Ru1": 0.34, "C2": -0.19, "C5": -0.07, "C6": -0.27, "C9": -0.27, "C12": -0.29, "C13": -0.13, "C15": -0.11, "C17": -0.09, "C19": -0.11, "C21": -0.13}, "work_function_eV": {"clean": 5.29, "with_it": 4.26}, "d_band_centre_of_the_bonded_atoms_when_clean_eV": -1.46, "largest_move_of_a_slab_atom_Å": 0.15, "wavenumbers_cm-1": "80 93 101 128 179 196 198 212 243 261 263 281 285 290 445 458 464 473 515 547 568 588 614 639 667 683 737 749 800 825 834 859 879 918 940 950 953 974 993 1017 1048 1080 1089 1101 1177 1216 1241 1266 1293 1311 1320 1342 1380 1386 1398 2448 2455 2868 2876 2908 2909 2930 2998 3029 3059 3061", "poses_and_their_eV_above_it_on_the_structures_mesh": [["Ru to 4 Ru; C to 1 Ru (×6); C to 2 Ru; H to 1 Ru (×2); C to 3 Ru", 0.0], ["Ru to 4 Ru; C to 1 Ru (×7); C to 2 Ru; H to 1 Ru (×2); C to 3 Ru", 0.06], ["Ru to 4 Ru; C to 1 Ru (×8); C to 2 Ru; H to 1 Ru", 0.24], ["Ru to 4 Ru; C to 1 Ru (×10)", 0.45]], "structure_Å": "Ru1 0.00 0.00 1.92; C2 -1.41 -0.81 3.22; H3 -1.80 0.03 3.83; H4 -0.89 -1.56 3.84; C5 -2.40 -1.38 2.31; C6 -2.33 -2.76 1.83; H7 -3.30 -3.34 2.00; H8 -1.49 -3.35 2.26; C9 -3.56 -0.62 1.82; H10 -3.65 0.40 2.25; H11 -4.55 -1.17 1.99; C12 1.76 1.02 2.11; C13 3.05 0.34 2.05; H14 3.07 -0.74 2.28; C15 4.31 1.04 2.20; H16 5.16 0.52 2.64; C17 4.31 2.48 2.21; H18 5.22 3.00 2.52; C19 3.07 3.21 2.20; H20 3.04 4.21 2.64; C21 1.82 2.47 2.05; H22 0.90 3.03 2.29; Ru(s) -2.16 -1.25 0.15; Ru(s) -0.84 1.23 0.06; Ru(s) 0.65 -1.34 0.06; Ru(s) 1.90 1.09 0.00; Ru(s) -3.52 -3.63 0.03; Ru(s) -4.91 -1.23 0.02; Ru(s) -3.53 1.13 0.01; Ru(s) 4.64 1.08 0.04; Ru(s) 3.26 3.47 0.04"}, "notes_on_the_results": {"doubts": ["It has a ring that lies on the slab, and holds its Ru by only one carbon, so it's well on the way to splitting."]}, "run_times": ["a search for a fragment's poses with the learned potential PET-MAD (122 atoms): 1,575 s on 16 vCPUs (AMD EPYC).", "relaxations with a learned potential, and not DFT (122 atoms): 32 s on one shared H100.", "rev-vdW-DF2 relaxation of a slab, 5 runs (100 to 122 atoms): 82 to 674 s each on 16 vCPUs (AMD EPYC).", "rev-vdW-DF2 single point on a slab, with a search for lower electronic states, 3 runs (100 to 122 atoms): 38 to 1,352 s each on 16 vCPUs (AMD EPYC).", "r²SCAN+rVV10 single point on a slab, with a search for lower electronic states, 2 runs (100 to 122 atoms): 295 to 495 s each on 16 vCPUs (AMD EPYC).", "optB88-vdW single point on a slab, with a search for lower electronic states, 2 runs (100 to 122 atoms): 97 to 131 s each on 16 vCPUs (AMD EPYC).", "RPBE single point on a slab, with a search for lower electronic states, 2 runs (100 to 122 atoms): 71 to 117 s each on 16 vCPUs (AMD EPYC).", "rev-vdW-DF2 force constants of an adsorbate by finite differences in the DFT code, 4 runs (122 atoms): 1,398 to 2,048 s each on 16 vCPUs (AMD EPYC)."]}